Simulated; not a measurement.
{"formula": "ZrRhPdAl", "space_group": "F-43m", "property": "orbital make-up of the electronic states", "method": {"name": "r²SCAN, with Löwdin's projections of the states", "program": "our DFT code", "known_error": "In our tests on 61 crystals, our DFT code and VASP agreed within 0.05 eV on a centre and 1 point on a share nine times in ten, but another choice of orbitals often changes a share by 10 to 60% of itself, and typically moves a centre by 0.1 eV, or by 0.3 for an early metal's d and 0.7 for a metal's p."}, "notes": ["Our DFT code projects the states on free atoms' orbitals, made orthogonal by Löwdin's method, and our own script averages over energy, so counts and shares are approximate.", "A shell's centre is the mean energy of the middle 80% of its filled states, over all its element's atoms, and its marks are the means around their 10% and 90% points. Its count includes its share of the bonds, so a formally empty shell has one too.", "Energies are from the Fermi level, and states are counted down to −12 eV, or −17 for Zr 4d and Al 3p. A shell may have gaps between its marks, so its centre is a mean and needn't be a level. Weight in a distant band can pull a mark far out, and the centre too.", "Densities of states are of both spins, and are converged to about 5%, except beside narrow peaks and in dips. Those at the Fermi level are averaged over about 0.1 eV, so beside a steep edge they take in its tail.", "The rest of the states lies in shells that aren't named, such as most elements' outer s, or in no orbital, as between the atoms. Most metals' empty p shells aren't projected on, so their neighbours' counts and shares take in part of that weight."], "values": {"filled_shells": {"Zr 4d": {"electrons_per_atom": 2.9, "centre_eV": -3.23, "lower_mark_eV": -5.8, "upper_mark_eV": -0.5}, "Rh 4d": {"electrons_per_atom": 8.4, "centre_eV": -2.96, "lower_mark_eV": -4.8, "upper_mark_eV": -1.5}, "Pd 4d": {"electrons_per_atom": 9.2, "centre_eV": -4.06, "lower_mark_eV": -5.2, "upper_mark_eV": -2.2}, "Al 3p": {"electrons_per_atom": 2.3, "centre_eV": -3.4, "lower_mark_eV": -5.5, "upper_mark_eV": -0.5}}, "states_at_the_fermi_level_per_eV_per_atom": 0.65, "mean_states_per_eV_per_atom_in_ranges_from_the_fermi_level": {"−1.5 to 0 eV": 0.42, "−0.3 to 0 eV": 0.61, "0 to 0.3 eV": 0.63, "0 to 1.5 eV": 0.5}, "shares_at_the_fermi_level_percent": {"Rh 4d": 29, "Zr 4d": 26, "Al 3p": 20, "Pd 4d": 15, "the rest": 11}, "states_at_the_fermi_level_per_eV_per_atom_of_its_element": {"Zr 4d": 0.68, "Rh 4d": 0.75, "Pd 4d": 0.38, "Al 3p": 0.51}}, "structure": {"cell": {"a": 6.363}, "sites": [["Zr", "4a", 0, 0, 0], ["Rh", "4c", 0.25, 0.25, 0.25], ["Pd", "4d", 0.75, 0.75, 0.75], ["Al", "4b", 0.5, 0.5, 0.5]], "relaxed_in": "r²SCAN", "starting_structure": "a calculated one from the Alexandria database"}, "ground_state": {"method": "r²SCAN", "program": "our DFT code", "energy_above_hull_meV_per_atom": 56, "magnetic_order": "none"}, "notes_on_the_results": {"notes": ["Within 1.5 eV of the Fermi level the density of states, per eV and atom and averaged over about 0.1 eV, is highest (0.79) at −0.50 eV. It stays above half of that from −0.72 to +0.83 eV. Within 1.5 eV of the Fermi level it is lowest (0.12) at −1.00 eV."]}, "run_times": {"this_property": ["Our DFT code, r²SCAN single point with density of states (4 atoms, 10×10×10 k-mesh, 18×18×18 k-mesh for the density of states): 32 s on 4 vCPUs (Intel Xeon)."]}}